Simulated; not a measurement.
{"series": "Single impacts of an atom at 5 eV on bare amorphous InGaZnO₄, along the normal, aimed at point 1 of an evenly scattered sequence", "what_changes": "the projectile", "about": "These values are gathered from the members' own records, and the series may have further members that aren't given here. A pair of members is compared in the methods that have both. The methods disagree on it if two put it in opposite orders, each by more than any stated margin, and it's otherwise too close to tell if one is within that margin. Signs are counted likewise. A percentage is null where the mean size is within the margin. Agreement between methods doesn't show that they're right.", "quantities": [{"quantity": "the share of its energy that the projectile takes away, in %", "methods_and_checks": ["Each value is from one trajectory of a neutral atom into a slab at rest, by Born–Oppenheimer dynamics in VASP in the functional that is named. It hasn't been checked against measurements. The periodic cells are small, which can change what leaves and the damage. Such cells were tested against much larger ones with Ar, on a learned potential. Where either cell lost an atom off its top, both lost as many in about 70%. The counts of broken bonds differed by 28% of their mean. Bonds are judged by distance."], "members": [{"member": "H", "note": "Nothing else leaves within 83 fs. No bond is left broken or new. Its own record lists a doubt."}, {"member": "O", "note": "In r²SCAN: The O hasn't left by the end, when it's 0.5 Å beneath the host's top, with 0.1 eV of kinetic energy. It's hardly moving along the normal. It's then within a bond's length of 1 O. Nothing leaves within 221 fs. Loose when it was stopped, with its fate open: O₂ (with the projectile, 0.9 Å beneath the host's top, hardly moving along the normal). The computing time ran out before the impact was over, so the slab wasn't relaxed. The run in r²SCAN was stopped early, at 221 fs. Its own record lists a doubt."}, {"member": "F", "note": "In r²SCAN: The F stays, and once relaxed lies 0.2 Å beneath the host's top, bonded to 2 Zn (1.95 to 2.02 Å). Nothing leaves within 356 fs. Once relaxed, the slab's remaining atoms are within 0.6 Å of their places, and no bond between them is broken or new.", "r²SCAN": 0.0}, {"member": "Cl", "note": "In r²SCAN: The Cl stays, and once relaxed lies 0.2 Å above the host's top, bonded to 2 Zn (2.29 to 2.38 Å). Nothing leaves within 387 fs. Once relaxed, the slab's remaining atoms are within 0.6 Å of their places, and no bond between them is broken or new. Its own record lists a doubt.", "r²SCAN": 0.0}]}, {"quantity": "the projectile's greatest depth beneath the host's highest atom, in Å", "methods_and_checks": ["Each value is from one trajectory of a neutral atom into a slab at rest, by Born–Oppenheimer dynamics in VASP in the functional that is named. It hasn't been checked against measurements."], "members": [{"member": "H", "note": "Its own record lists a doubt.", "r²SCAN": 1.71}, {"member": "O", "note": "The run in r²SCAN was stopped early, at 221 fs. Its own record lists a doubt.", "r²SCAN": 1.14}, {"member": "F", "r²SCAN": 1.57}, {"member": "Cl", "note": "Its own record lists a doubt.", "r²SCAN": 0.68}]}, {"quantity": "the greatest kinetic energy of any of the slab's atoms, in eV", "methods_and_checks": ["Each value is from one trajectory of a neutral atom into a slab at rest, by Born–Oppenheimer dynamics in VASP in the functional that is named. It hasn't been checked against measurements."], "members": [{"member": "H", "note": "Its own record lists a doubt.", "r²SCAN": 1.13}, {"member": "O", "note": "The run in r²SCAN was stopped early, at 221 fs. Its own record lists a doubt.", "r²SCAN": 2.09}, {"member": "F", "r²SCAN": 1.72}, {"member": "Cl", "note": "Its own record lists a doubt.", "r²SCAN": 1.97}]}, {"quantity": "the potential energy at the step with the greatest force on the projectile, in eV", "methods_and_checks": ["Single points in VASP on structures from one r²SCAN trajectory for each member, counted from the slab at rest and the projectile far away. All the methods share those structures, and what an impact leaves is partly chance, so their agreement doesn't make a jump between members a trend. No such energy has been checked against a measurement."], "members": [{"member": "H", "note": "Its own record lists a doubt.", "r²SCAN": 4.36, "r²SCAN+rVV10": 4.3, "PBEsol": 4.11, "RPBE": 4.62, "HSE06": 4.64}, {"member": "O", "note": "The run in r²SCAN was stopped early, at 221 fs. Its own record lists a doubt.", "r²SCAN": 1.88, "r²SCAN+rVV10": 1.78, "PBEsol": 0.97, "RPBE": 2.23}, {"member": "F", "r²SCAN": 2.92, "r²SCAN+rVV10": 2.82, "PBEsol": 2.36, "RPBE": 3.46}, {"member": "Cl", "note": "Its own record lists a doubt.", "r²SCAN": 2.66, "r²SCAN+rVV10": 2.49, "PBEsol": 2.17, "RPBE": 3.31}], "agreement": {"margin": 0.2, "all methods": {"on_each_member's_sign": {"agree": 4, "disagree": 0}, "on_each_pair's_order": {"agree": 5, "disagree": 0, "too_close_to_tell": 1}}, "r²SCAN+rVV10 against r²SCAN": {"on_each_member's_sign": {"agree": 4, "disagree": 0}, "on_each_pair's_order": {"agree": 6, "disagree": 0}, "mean_difference": -0.108, "mean_absolute_difference_as_percent_of_the_mean_size": 3.6, "mean_absolute_difference_in_changes_between_members_as_percent_of_their_mean_size": 4.3}, "PBEsol against r²SCAN": {"on_each_member's_sign": {"agree": 4, "disagree": 0}, "on_each_pair's_order": {"agree": 5, "disagree": 0, "too_close_to_tell": 1}, "mean_difference": -0.552, "mean_absolute_difference_as_percent_of_the_mean_size": 18.7, "mean_absolute_difference_in_changes_between_members_as_percent_of_their_mean_size": 26.6}, "RPBE against r²SCAN": {"on_each_member's_sign": {"agree": 4, "disagree": 0}, "on_each_pair's_order": {"agree": 5, "disagree": 0, "too_close_to_tell": 1}, "mean_difference": 0.45, "mean_absolute_difference_as_percent_of_the_mean_size": 15.2, "mean_absolute_difference_in_changes_between_members_as_percent_of_their_mean_size": 17.7}}}, {"quantity": "the lasting energy of the relaxed slab and of all that left it, in eV", "methods_and_checks": ["Single points in VASP on structures from one r²SCAN trajectory for each member, counted from the slab at rest and the projectile far away. All the methods share those structures, and what an impact leaves is partly chance, so their agreement doesn't make a jump between members a trend. No such energy has been checked against a measurement. The periodic cells are small, which can change what leaves and the damage. Such cells were tested against much larger ones with Ar, on a learned potential. Where either cell lost an atom off its top, both lost as many in about 70%. The counts of broken bonds differed by 28% of their mean. Bonds are judged by distance."], "members": [{"member": "H", "note": "No bond is left broken or new. Its own record lists a doubt."}, {"member": "O", "note": "The computing time ran out before the impact was over, so the slab wasn't relaxed. The run in r²SCAN was stopped early, at 221 fs. Its own record lists a doubt."}, {"member": "F", "r²SCAN": -2.77, "r²SCAN+rVV10": -2.81, "PBEsol": -3.13, "RPBE": -2.77}, {"member": "Cl", "note": "Its own record lists a doubt.", "r²SCAN": -1.94, "r²SCAN+rVV10": -2.03, "PBEsol": -2.14, "RPBE": -1.8}], "agreement": {"margin": 0.3, "all methods": {"on_each_member's_sign": {"agree": 2, "disagree": 0}, "on_each_pair's_order": {"agree": 1, "disagree": 0}}, "r²SCAN+rVV10 against r²SCAN": {"on_each_member's_sign": {"agree": 2, "disagree": 0}, "on_each_pair's_order": {"agree": 1, "disagree": 0}, "mean_difference": -0.065, "mean_absolute_difference_as_percent_of_the_mean_size": 2.8, "mean_absolute_difference_in_changes_between_members_as_percent_of_their_mean_size": 6.0}, "PBEsol against r²SCAN": {"on_each_member's_sign": {"agree": 2, "disagree": 0}, "on_each_pair's_order": {"agree": 1, "disagree": 0}, "mean_difference": -0.28, "mean_absolute_difference_as_percent_of_the_mean_size": 11.9, "mean_absolute_difference_in_changes_between_members_as_percent_of_their_mean_size": 19.3}, "RPBE against r²SCAN": {"on_each_member's_sign": {"agree": 2, "disagree": 0}, "on_each_pair's_order": {"agree": 1, "disagree": 0}, "mean_difference": 0.07, "mean_absolute_difference_as_percent_of_the_mean_size": 3.0, "mean_absolute_difference_in_changes_between_members_as_percent_of_their_mean_size": 16.9}}}]}